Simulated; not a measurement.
{"title": "On bare CoO(100), one Co atom takes 1 CF₃COO", "sort": "removal by an acid", "process": "A model of a step in thermal atomic layer etching. Materials and reagents are varied systematically, so this pair needn't be a known or workable etch.", "surface": "bare CoO(100). The reacting atom is one of the top Co atoms, chosen for its low coordination. It starts with 5 O as neighbours.", "notation": "Each energy is that of its equation's right side less the left, so it's negative where energy is released. What isn't in square brackets is a gas.", "series": [{"series": "On oxides, a metal atom takes 1 CF₃COO", "what_changes": "the surface", "here": "bare CoO(100)"}, {"series": "On the (100) face of a rock-salt oxide, a metal atom takes 1 CF₃COO", "what_changes": "the compound", "here": "CoO"}, {"series": "On bare CoO(100), one Co atom takes 1 of an anionic ligand", "what_changes": "the ligand", "here": "CF₃COO"}, {"series": "On bare CoO(100), one Co atom takes one CF₃COO after another", "what_changes": "their number", "here": 1}], "method": {"slab": "The slab was cut from the crystal, at r²SCAN+rVV10's lattice, as a stoichiometric and nonpolar one whose ending the learned potential PET-MAD chose. Both its sides were relaxed in r²SCAN+rVV10 before its lowest atoms were held. Its ions start in high spin, in an antiferromagnetic order. The searches for lower electronic states keep that order, and no Hubbard U is used. For this record DFT relaxed all but the 32 held atoms of the slab's 128 (Co₆₄O₆₄), in a periodic cell of 11.94 by 12.27 Å at 76° (1.42 nm²) that is 25 Å high.", "dft": "Plane-wave PAW DFT in our DFT code, with a cutoff of 570 eV (around which the plane waves fade out), the Γ point alone, Gaussian smearing of 0.02 eV and a dipole correction. Each gas is one molecule in a box, at the same cutoff. Structures were converged on r²SCAN+rVV10's own forces, to 0.03 eV/Å unless a doubt says otherwise, by our optimiser, in which a learned potential only chooses the next point. Each energy is then a single point with a search for lower electronic states, magnetic ones included. The values in HSE06-D3(BJ), rev-vdW-DF2 and RPBE are such single points on r²SCAN+rVV10's structures, and not those methods' own minima or saddles. RPBE has no dispersion term, so can put a state that dispersion binds, as it does a large adsorbed molecule, far too high.", "search": "Each changed surface was searched with the potential PET-MAD-S 1.6, learned from r²SCAN without spin, with D3(BJ) added, in 432 relaxations from random starts, short hot dynamics, ligands placed anew, hops of anions and hops of protons. That potential was shown Mg in place of Co, and Zn for the reacting atom. The lowest forms were then annealed and ranked again by a second learned potential, for further starts. Only forms in which every ligand is whole and bonded to the reacting atom, and no other metal atom has moved by over 1.6 Å, were counted. Those counts include a deeper search, from new starts and with more moves of anions, for the surface with 1 CF₃COO on its Co atom and 1 H on its O atoms. Molecules' shapes and spins were searched with the learned potential OrbMol-v2. DFT relaxed the lowest one or few of each, and its own lowest is given. A lower form may exist."}, "known_errors": ["This sort missed our check against whether acetylacetone etches oxide powders continuously, a little or not at all, which tests only an order. Over 9 cases, the energy of an atom's whole removal from one flat face in r²SCAN+rVV10 put 7 of 20 like pairs (35%) in the measured order, where the mark was 75% and chance gives 50%. So these energies alone don't tell which oxides an acid etches. No other acid was tested. Split afterwards, 4 of 6 pairs of one valence were right, but only 3 of the other 14. The likely reason is that these energies lack the entropy of the gas that is used up, and so favour a metal that takes more ligands.", "A search with twice the effort and another seed led DFT to a form of one of the changed surfaces over 0.1 eV lower in 11 of 46 repeated cases (by up to 1.33 eV). Those repeats were made without any deeper search. On halides, slabs with 1.5 to 2.1 times the atoms changed 12 cases' energies by 0.076 eV on average (2.1% of their mean size), and by at most 0.22. VASP, on the same structures and where it found the same total moments, changed 26 cases' energies by 0.035 eV on average (1.3% of their mean size), and by at most 0.18. A finer k-mesh changed 24 cases' energies by 0.007 eV on average (0.2% of their mean size), and by at most 0.08.", "With two or more ligands on the atom, one search alone can miss a far lower form. ", "Molecules and crystals passed our check of the changes between like cases, against measured or tabulated enthalpies, which include the vibrations that these energies lack. r²SCAN+rVV10's mean errors, with their shares of the enthalpies' mean size, were 0.17 eV (5%) for 19 sublimations of halides, 0.10 eV (9%) for 13 gaseous dimers and adducts, 0.31 eV (33%) for 9 gas reactions that each exchange two to four F for Cl (half of it from InF₃ alone) and 0.33 eV (35%) for 4 reactions that form gaseous acetylacetonates. In the first two groups its values mostly lie above the enthalpies. On r²SCAN+rVV10's structures the four shares were 4, 8, 50 and 52% in HSE06-D3(BJ); 11, 10, 39 and 46% in rev-vdW-DF2; 43, 42, 41 and 53% in RPBE; 4, 5, 35 and 24% in ωB97M-V.", "Energies are electronic ones, extrapolated to no smearing, with no zero-point, thermal or entropy terms and no spin–orbit coupling. They hold for this slab and coverage, and the slab's size wasn't varied for this case.", "These are differences between minima. No barrier was calculated, nor any decomposition of the ligands, and each gas is the one written molecule, though some would condense or form larger ones."], "values": [{"quantity": "energy to take up the last ligand from its acid", "definition": "[the starting surface] + CF₃COOH → [the surface with 1 CF₃COO on its Co atom and 1 H on its O atoms]", "eV": {"r²SCAN+rVV10": -1.85, "HSE06-D3(BJ)": -1.66, "rev-vdW-DF2": -1.46, "RPBE": -0.27}, "agreement": "The 3 methods with dispersion agree on the sign, and span 0.39 eV, or 21% of r²SCAN+rVV10's value. RPBE, without dispersion, has the same sign as r²SCAN+rVV10."}], "notes": ["In rev-vdW-DF2 a slab has next to no gap where r²SCAN+rVV10 gives it one, so those values are less sure.", "HSE06-D3(BJ)'s values are less sure, since the program warned of the starting surface and the surface with 1 CF₃COO on its Co atom and 1 H on its O atoms (dispersion reference change).", "D3's coefficients for Co switch near these structures, by a step of about 0.08 eV for each such atom, so HSE06-D3(BJ)'s values, and any that build on them, are less sure."], "states": {"about": "All of these are r²SCAN+rVV10's, unless a key names another method. An atom's number is its place in the cell, and a bonded neighbour is any atom within about 1.3 times the sum of the covalent radii. Atoms' moments are Hirshfeld's. A slab's gap and edges are those of the whole thin slab at its k-points, surface states and underside included, so they aren't the material's own. The dipole is the whole cell's, and is positive where its positive end is on top. Numbers differ from state to state. Positions are those of the reacting atom, its ligands and their bonded neighbours, or of the atoms around a vacancy, with the vacuum along +z.", "each": [{"state": "the starting surface", "formula": "Co₆₄O₆₄", "bonded_neighbours_Å": {"Co55": "O103 2.09, O106 2.09, O81 2.10, O108 2.12, O105 2.12"}, "bonds_that_tie_it_to_the_surface_Å": {"Co55": [2.09, 2.09, 2.1, 2.12, 2.12]}, "bader_charges_e": {"Co55": 1.3}, "moments_muB": {"cell": 0.0, "Co55": 2.58, "sizes on the other Co": "2.53 to 2.58"}, "gap_eV": {"r²SCAN+rVV10": 1.05, "HSE06-D3(BJ)": 3.11}, "band_edges_from_the_vacuum_eV": {"r²SCAN+rVV10": {"highest_filled": -4.02, "lowest_empty": -2.96}, "HSE06-D3(BJ)": {"highest_filled": -5.07, "lowest_empty": -1.96}}, "dipole_e_Å": -0.01, "positions_Å": "Co55 2.99 6.04 12.30; O81 2.99 5.98 10.21; O103 1.49 7.51 12.33; O105 1.49 4.53 12.33; O106 4.48 7.51 12.33; O108 4.48 4.53 12.33"}, {"state": "the surface with 1 CF₃COO on its Co atom and 1 H on its O atoms", "formula": "Co₆₄C₂HO₆₆F₃", "other_starts_relaxed_by_dft_lie_higher_by_eV": [0.03, 0.08, 0.09], "bonded_neighbours_Å": {"Co55": "O108 2.05, O129 2.08, O105 2.09, O81 2.12, O106 2.22", "H136": "O103 0.97"}, "bonds_that_tie_it_to_the_surface_Å": {"Co55": [2.05, 2.09, 2.12, 2.22]}, "ligands'_bonds_to_metal_atoms_Å": ["CF₃COO: O129–Co55 2.08, O135–Co56 2.08"], "rise_from_its_starting_place_Å": 0.1, "bader_charges_e": {"Co55": 1.34, "O129": -1.25, "O135": -1.26, "sum over the ligands": -0.84}, "moments_muB": {"cell": 0.0, "Co55": 2.57, "sizes on the other Co": "2.53 to 2.58"}, "gap_eV": {"r²SCAN+rVV10": 1.04, "HSE06-D3(BJ)": 3.17}, "band_edges_from_the_vacuum_eV": {"r²SCAN+rVV10": {"highest_filled": -4.45, "lowest_empty": -3.4}, "HSE06-D3(BJ)": {"highest_filled": -5.59, "lowest_empty": -2.41}}, "dipole_e_Å": -0.35, "positions_Å": "Co55 3.04 5.89 12.41; Co56 3.04 9.12 12.40; O81 2.95 6.01 10.30; O103 1.25 7.50 12.59; O105 1.47 4.50 12.32; O106 4.54 7.51 12.26; O108 4.52 4.47 12.30; O129 3.17 6.34 14.43; C130 3.63 7.49 14.62; C131 5.06 7.56 15.24; F132 5.82 6.51 14.85; F133 5.01 7.55 16.57; F134 5.71 8.68 14.86; O135 3.07 8.59 14.41; H136 1.55 7.57 13.52"}, {"state": "CF₃COOH", "formula": "C₂HO₂F₃", "bonded_neighbours_Å": {"H1": "O2 0.97"}, "bader_charges_e": {"H1": 0.61, "O8": -1.18}}]}, "run_times": ["r²SCAN+rVV10 relaxation in our DFT code, with the learned potential PET-MAD choosing the steps, 5 runs (128 to 136 atoms): 1,036 to 3,020 s each on 16 vCPUs (AMD EPYC, Intel Xeon).", "r²SCAN+rVV10 single point in our DFT code, with a search for lower electronic states, 5 runs (128 to 136 atoms): 737 to 2,453 s each on 16 vCPUs (AMD EPYC, Intel Xeon).", "search for low forms with the learned potential PET-MAD and D3(BJ), 4 runs (129 to 136 atoms): 1,459 to 2,428 s each on 16 vCPUs (AMD EPYC).", "search for low forms with the learned potential PET-MAD and D3(BJ) (128 atoms): 2,340 s on 32 vCPUs (AMD EPYC).", "rev-vdW-DF2 single point in our DFT code, with a search for lower electronic states, 2 runs (128 to 136 atoms): 273 to 1,351 s each on 16 vCPUs (AMD EPYC, Intel Xeon).", "RPBE single point in our DFT code, with a search for lower electronic states, 2 runs (128 to 136 atoms): 866 to 1,105 s each on 16 vCPUs (AMD EPYC, Intel Xeon).", "HSE06-D3(BJ) single point in our DFT code, with a search for lower electronic states (128 atoms): 78 s on one H200.", "anneals by molecular dynamics, and relaxations with a learned potential, and not DFT (136 atoms): 85 s on one shared H100.", "HSE06-D3(BJ) single point in our DFT code, with a search for lower electronic states (136 atoms): 104 s on one H100.", "search for a molecule's low forms with the learned potential OrbMol-v2 (8 atoms): 22 s on 8 vCPUs (AMD EPYC).", "r²SCAN+rVV10 relaxation of a molecule in our DFT code, with the learned potential OrbMol-v2 choosing the steps (8 atoms): 20 s on 16 vCPUs (AMD EPYC).", "r²SCAN+rVV10 single point of a molecule in our DFT code, with a search for lower electronic states (8 atoms): 38 s on 8 vCPUs (AMD EPYC).", "rev-vdW-DF2 single point of a molecule in our DFT code, with a search for lower electronic states (8 atoms): 27 s on 8 vCPUs (AMD EPYC).", "RPBE single point of a molecule in our DFT code, with a search for lower electronic states (8 atoms): 14 s on 8 vCPUs (AMD EPYC).", "HSE06-D3(BJ) single point of a molecule in our DFT code, with a search for lower electronic states (8 atoms): 15 s on one H200.", "ωB97M-V single point of a molecule in our DFT code, with a search for lower electronic states (8 atoms): 19 s on one H200."]}